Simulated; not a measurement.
{"formula": "ZnS", "space_group": "F-43m", "property": "electronic permittivity and Born charges", "method": {"name": "HSE06 perturbation theory, with the ions held, on the structure from r²SCAN", "program": "dft", "known_error": "In our tests of HSE06 on 19 crystals without moments, the electronic permittivity was typically 2% from the measured one, and at worst 35% too low."}, "notes": ["The indices and the reflectance, at normal incidence, hold well below the gap and above the vibrations, and the polarisability is by Clausius and Mossotti's relation.", "The structure's stability wasn't tested in HSE06.", "The remaining notes are on the crystal's structure and ground state.", "The gap in r²SCAN is typically 20 to 30% too narrow, by our tests."], "structure": {"cell": {"a": 5.39}, "sites": [["Zn", "4a", 0, 0, 0], ["S", "4c", 0.25, 0.25, 0.25]], "relaxed_in": "r²SCAN", "starting_structure": "a measured one from the Crystallography Open Database"}, "values": {"electronic_permittivity": 5.14, "refractive_index": 2.27, "principal_refractive_indices": [2.267, 2.267, 2.267], "birefringence": 0.0, "reflectance_below_the_gap": 0.15, "electronic_polarisability_Å3_per_formula_unit": 5.42, "electronic_permittivity_tensor": [[5.14, 0, 0], [0, 5.14, 0], [0, 0, 5.14]], "born_charges_e": [{"site": "Zn", "mean": 2.0}, {"site": "S", "mean": -2.0}]}, "measured": ["The measured electronic permittivity is 5.13 (quoted by Faghaninia et al., Physical Chemistry Chemical Physics, 2016).", "The measured refractive index is 2.265, for light of 2,000 nm, by minimum deviation in a prism, on a natural single crystal (Bond, Journal of Applied Physics, 1965).", "An index that is measured with visible or near-infrared light lies above its long-wavelength limit, and the more so the nearer the light is to the gap.", "Measured: electronic permittivity 5.13.", "Measured: electronic permittivity 5.07 (zincblende).", "Measured: refractive index 2.368 (sphalerite, visible).", "Measured: refractive index 2.35 (cubic, at 633 nm, bulk).", "Measured: refractive index 2.4 (zincblende, 300 K).", "Measured on ZnS (wurtzite, P63mc): size of the birefringence 0.004 (single crystal, at 1400 nm).", "Measured on ZnS (wurtzite, P63mc): size of the birefringence 0.02."], "ground_state": {"method": "r²SCAN", "program": "dft", "energy_above_hull_meV_per_atom": 0, "magnetic_order": "none"}, "run_times": {"this_property": ["HSE06 single point (2 atoms, 5×5×5 k-mesh): 7 s on 16 vCPUs (Intel Xeon).", "HSE06 DFPT permittivity and Born charges with their ground state (2 atoms, 5×5×5 k-mesh, 6×6×6 k-mesh for the field's response in a reduced basis, 4×4×4 k-mesh for the exact exchange in that response): 22 s on 16 vCPUs (Intel Xeon).", "Together these used 7.7 vCPU-minutes."]}}